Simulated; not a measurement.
{"formula": "Ba4CaMo3O12", "space_group": "Immm", "property": "band gap", "method": {"name": "HSE06, without phonons or spin–orbit coupling", "program": "dft", "known_error": "In our one test on a magnet of a 4d or 5d metal HSE06's gap was about 2 eV wider than the measured one, and in 44 magnetic insulators of 3d metals it missed by 0.7 eV on average."}, "notes": ["An atomic sphere holds only a third to three quarters of a 4d or 5d ion's spin.", "The remaining notes are on the crystal's structure and ground state.", "The gap in r²SCAN+U may be too narrow, but a U on Mo or W can also open a gap in a crystal that is really a metal.", "r²SCAN+U can choose the wrong magnetic order, or give one to a crystal that really has none.", "With a U, an order of the d orbitals can distort a crystal far more than it really does."], "caution": "Some of these results are doubtful; see the notes after them.", "structure": {"cell": {"a": 8.214, "b": 8.302, "c": 8.314}, "sites": [["Ba", "8k", 0.25, 0.25, 0.25], ["Ca", "2a", 0, 0, 0], ["Mo", "2b", 0, 0.5, 0.5], ["Mo", "2c", 0.5, 0.5, 0], ["Mo", "2d", 0.5, 0, 0.5], ["O", "4e", 0.2728, 0, 0], ["O", "4f", 0.2485, 0.5, 0], ["O", "4g", 0, 0.2742, 0], ["O", "4h", 0, 0.2563, 0.5], ["O", "4i", 0, 0, 0.2649], ["O", "4j", 0.5, 0, 0.2513]], "relaxed_in": "r²SCAN+U (U = 2.7 eV on Mo)", "starting_structure": "a calculated one from the Alexandria database"}, "values": {"band_gap_eV": 0.82, "gap_type": null, "least_direct_gap_eV": null, "sizes_of_the_largest_moments_within_atomic_spheres_μB": {"Mo": 0.95}}, "ground_state": {"method": "r²SCAN+U", "program": "dft", "energy_above_hull_meV_per_atom": 18, "band_gap_eV": 0.76, "magnetic_order": "antiferromagnetic"}, "notes_on_the_results": {"notes": ["Whether the gap is direct is left open, since the calculated cell, of 40 atoms, is nearly 8 copies of a smaller one, whose bands it folds together.", "HSE06 can hold up moments and open a false gap in a compound of a 4d or 5d metal that is really a metal, as many ruthenates and molybdates are.", "The remaining notes are on the crystal's structure and ground state.", "The crystal's structure is within 0.1 Å of space group I4/mmm.", "The crystal's relaxation began in space group Im-3m with 20 atoms in the primitive cell, and didn't keep that symmetry."]}, "run_times": {"this_property": ["HSE06 single point with band energies, 2 runs (40 atoms, 3×3×3 k-mesh, bands at 8 k-points, spin-polarised): 84 to 91 s each on 32 vCPUs (Intel Xeon).", "PBEsol+U single point, 2 runs (40 atoms, 4 k-points, spin-polarised): 14 to 16 s each on 4 vCPUs (Intel Xeon).", "PBEsol+U search for the lowest filling of the orbitals (40 atoms, 4 k-points, spin-polarised, light settings): 2.5 min on 4 vCPUs (Intel Xeon).", "Together these used 1.8 vCPU-hours."]}}